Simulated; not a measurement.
{"series": "the step X• + H₂ → X–H + H (X is the site's own atom), at the dangling bonds in a stack of Si₄O₅N₂ on Si(001)", "what_changes": "the site", "about": "These values are gathered from the members' own records, and the series may have further members that aren't given here. A pair of members is compared in the methods that have both. The methods disagree on it if two put it in opposite orders, each by more than any stated margin, and it's otherwise too close to tell if one is within that margin. Signs are counted likewise. A percentage is null where the mean size is within the margin. Agreement between methods doesn't show that they're right.", "quantities": [{"quantity": "the reverse barrier, in eV", "methods_and_checks": ["Plane-wave PAW DFT, with waves that fade out about a cutoff of 510 eV and end at 561, the one k-point (¼, ¼, ¼) and 0.01 eV of Gaussian smearing. A learned potential proposed each route, and r²SCAN and HSE06 each relaxed its ends and its elastic band, unless a member's note says otherwise. The other hybrids are single points on HSE06's path, and the other functionals on r²SCAN's. Each member has its own lowest route, so the partner atoms can differ, as well as what the series changes. A route has a start and an end. Each is this route's own local minimum, with the reactants or the products side by side, and their lowest form can lie well under it. A site alone was relaxed once from the clean stack's structure, with no search for lower forms. Against 10 measured activation energies of H₂'s reaction with dangling bonds and of the H's loss, with zero-point terms, HSE06 was 0.35 eV off on average (16% of their size). That missed our marks, but beat predicting no change between like cases. The others' mean misses were: HISS 0.36 eV (17%), r²SCAN 0.39 eV (18%). At the Si and Ge of a channel, its barriers counted from H₂ in the gas were on average 0.33 eV too low (21%), and its energies to free an H atom 0.48 eV too high (18%). Some of the measured barriers count from H₂ dissolved in the oxide, which could move that first error by 0.1 eV (6%) either way. Those are all in Si, SiGe, SiC or SiO₂, and no other material's, passivant's or step's energy was checked."]}, {"quantity": "the top's height over the separated reactants, with the site neutral, any molecule in the gas and any carrier at the band edge of Si, in eV", "methods_and_checks": ["Plane-wave PAW DFT, with waves that fade out about a cutoff of 510 eV and end at 561, the one k-point (¼, ¼, ¼) and 0.01 eV of Gaussian smearing. A learned potential proposed each route, and r²SCAN and HSE06 each relaxed its ends and its elastic band, unless a member's note says otherwise. The other hybrids are single points on HSE06's path, and the other functionals on r²SCAN's. Each member has its own lowest route, so the partner atoms can differ, as well as what the series changes. A route has a start and an end. Each is this route's own local minimum, with the reactants or the products side by side, and their lowest form can lie well under it. A site alone was relaxed once from the clean stack's structure, with no search for lower forms. Against 10 measured activation energies of H₂'s reaction with dangling bonds and of the H's loss, with zero-point terms, HSE06 was 0.35 eV off on average (16% of their size). That missed our marks, but beat predicting no change between like cases. The others' mean misses were: HISS 0.36 eV (17%), r²SCAN 0.39 eV (18%). At the Si and Ge of a channel, its barriers counted from H₂ in the gas were on average 0.33 eV too low (21%), and its energies to free an H atom 0.48 eV too high (18%). Some of the measured barriers count from H₂ dissolved in the oxide, which could move that first error by 0.1 eV (6%) either way. Those are all in Si, SiGe, SiC or SiO₂, and no other material's, passivant's or step's energy was checked."], "members": [{"member": "a dangling bond on N, backed by two Si, at H144, 4.6 Å into the amorphous Si₄O₅N₂ from interface 2, Si(001) under Si₄O₅N₂", "HSE06": 0.3, "HISS": 0.38, "LC-ωPBE": 0.42}, {"member": "a dangling bond on Si, backed by three Si (a centre of the Pb family), at H119, 0.9 Å into the Si from interface 1, Si(001) under Si₄O₅N₂", "note": "In HSE06 and r²SCAN the H that is given off ends bonded to Si100, and not as a free atom. In r²SCAN another route's start, with the reactants placed otherwise, lies 0.23 eV under this one's, so the barrier from there is that much higher.", "HSE06": 0.97, "HISS": 1.1, "LC-ωPBE": 1.29, "r²SCAN": 0.86, "r²SCAN+rVV10": 0.77, "RPBE": 1.09}, {"member": "a dangling bond on Si, backed by three Si (a model of the Pb1 centre), at H122, 1.0 Å into the Si from interface 2, Si(001) under Si₄O₅N₂", "note": "In HSE06 and r²SCAN the H that is given off ends bonded to Si4 and Si10, and not as a free atom.", "HSE06": 1.38, "HISS": 1.47, "LC-ωPBE": 1.53, "r²SCAN": 1.3, "r²SCAN+rVV10": 1.2, "RPBE": 1.56}, {"member": "a dangling bond on Si, backed by two N and one O, at H150, 1.9 Å into the amorphous Si₄O₅N₂ from interface 1, Si(001) under Si₄O₅N₂", "HSE06": 0.62, "HISS": 0.6, "LC-ωPBE": 0.65, "r²SCAN": 0.57, "r²SCAN+rVV10": 0.48, "RPBE": 0.86}], "agreement": {"margin": 0.05, "all methods": {"on_each_member's_sign": {"agree": 4, "disagree": 0}, "on_each_pair's_order": {"agree": 6, "disagree": 0}}, "HISS against HSE06": {"on_each_member's_sign": {"agree": 4, "disagree": 0}, "on_each_pair's_order": {"agree": 6, "disagree": 0}, "mean_difference": 0.07, "mean_absolute_difference_as_percent_of_the_mean_size": 9.8, "mean_absolute_difference_in_changes_between_members_as_percent_of_their_mean_size": 12.8}, "LC-ωPBE against HSE06": {"on_each_member's_sign": {"agree": 4, "disagree": 0}, "on_each_pair's_order": {"agree": 6, "disagree": 0}, "mean_difference": 0.155, "mean_absolute_difference_as_percent_of_the_mean_size": 19.0, "mean_absolute_difference_in_changes_between_members_as_percent_of_their_mean_size": 25.1}, "r²SCAN against HSE06": {"on_each_member's_sign": {"agree": 3, "disagree": 0}, "on_each_pair's_order": {"agree": 3, "disagree": 0}, "mean_difference": -0.08, "mean_absolute_difference_as_percent_of_the_mean_size": 8.1, "mean_absolute_difference_in_changes_between_members_as_percent_of_their_mean_size": 7.9}, "r²SCAN+rVV10 against HSE06": {"on_each_member's_sign": {"agree": 3, "disagree": 0}, "on_each_pair's_order": {"agree": 3, "disagree": 0}, "mean_difference": -0.173, "mean_absolute_difference_as_percent_of_the_mean_size": 17.5, "mean_absolute_difference_in_changes_between_members_as_percent_of_their_mean_size": 7.9}, "RPBE against HSE06": {"on_each_member's_sign": {"agree": 3, "disagree": 0}, "on_each_pair's_order": {"agree": 3, "disagree": 0}, "mean_difference": 0.18, "mean_absolute_difference_as_percent_of_the_mean_size": 18.2, "mean_absolute_difference_in_changes_between_members_as_percent_of_their_mean_size": 15.8}}}, {"quantity": "the reaction energy between the separated reactants and products, in eV", "methods_and_checks": ["Plane-wave PAW DFT, with waves that fade out about a cutoff of 510 eV and end at 561, the one k-point (¼, ¼, ¼) and 0.01 eV of Gaussian smearing. A learned potential proposed each route, and r²SCAN and HSE06 each relaxed its ends and its elastic band, unless a member's note says otherwise. The other hybrids are single points on HSE06's path, and the other functionals on r²SCAN's. Each member has its own lowest route, so the partner atoms can differ, as well as what the series changes. A route has a start and an end. Each is this route's own local minimum, with the reactants or the products side by side, and their lowest form can lie well under it. A site alone was relaxed once from the clean stack's structure, with no search for lower forms. Against 10 measured activation energies of H₂'s reaction with dangling bonds and of the H's loss, with zero-point terms, HSE06 was 0.35 eV off on average (16% of their size). That missed our marks, but beat predicting no change between like cases. The others' mean misses were: HISS 0.36 eV (17%), r²SCAN 0.39 eV (18%). At the Si and Ge of a channel, its barriers counted from H₂ in the gas were on average 0.33 eV too low (21%), and its energies to free an H atom 0.48 eV too high (18%). Some of the measured barriers count from H₂ dissolved in the oxide, which could move that first error by 0.1 eV (6%) either way. Those are all in Si, SiGe, SiC or SiO₂, and no other material's, passivant's or step's energy was checked."]}, {"quantity": "the barrier from the start, in eV", "methods_and_checks": ["Plane-wave PAW DFT, with waves that fade out about a cutoff of 510 eV and end at 561, the one k-point (¼, ¼, ¼) and 0.01 eV of Gaussian smearing. A learned potential proposed each route, and r²SCAN and HSE06 each relaxed its ends and its elastic band, unless a member's note says otherwise. The other hybrids are single points on HSE06's path, and the other functionals on r²SCAN's. Each member has its own lowest route, so the partner atoms can differ, as well as what the series changes. A route has a start and an end. Each is this route's own local minimum, with the reactants or the products side by side, and their lowest form can lie well under it. A site alone was relaxed once from the clean stack's structure, with no search for lower forms. Against 10 measured activation energies of H₂'s reaction with dangling bonds and of the H's loss, with zero-point terms, HSE06 was 0.35 eV off on average (16% of their size). That missed our marks, but beat predicting no change between like cases. The others' mean misses were: HISS 0.36 eV (17%), r²SCAN 0.39 eV (18%). At the Si and Ge of a channel, its barriers counted from H₂ in the gas were on average 0.33 eV too low (21%), and its energies to free an H atom 0.48 eV too high (18%). Some of the measured barriers count from H₂ dissolved in the oxide, which could move that first error by 0.1 eV (6%) either way. Those are all in Si, SiGe, SiC or SiO₂, and no other material's, passivant's or step's energy was checked."], "members": [{"member": "a dangling bond on Si, backed by three Si (a centre of the Pb family), at H119, 0.9 Å into the Si from interface 1, Si(001) under Si₄O₅N₂", "note": "In HSE06 and r²SCAN the H that is given off ends bonded to Si100, and not as a free atom. In r²SCAN another route's start, with the reactants placed otherwise, lies 0.23 eV under this one's, so the barrier from there is that much higher.", "HSE06": 0.23, "HISS": 0.36, "LC-ωPBE": 0.52, "r²SCAN": 0.15, "r²SCAN+rVV10": 0.15, "RPBE": 0.12}, {"member": "a dangling bond on Si, backed by three Si (a model of the Pb1 centre), at H122, 1.0 Å into the Si from interface 2, Si(001) under Si₄O₅N₂", "note": "In HSE06 and r²SCAN the H that is given off ends bonded to Si4 and Si10, and not as a free atom.", "HSE06": 0.95, "HISS": 1.09, "LC-ωPBE": 1.13, "r²SCAN": 0.94, "r²SCAN+rVV10": 0.94, "RPBE": 0.86}, {"member": "a dangling bond on Si, backed by two N and one O, at H148, 4.1 Å into the amorphous Si₄O₅N₂ from interface 1, Si(001) under Si₄O₅N₂", "note": "In r²SCAN another route's start, with the reactants placed otherwise, lies 0.92 eV under this one's, so the barrier from there is that much higher.", "HSE06": 0.76, "HISS": 0.77, "LC-ωPBE": 0.78, "r²SCAN": 0.75, "r²SCAN+rVV10": 0.75, "RPBE": 0.86}, {"member": "a dangling bond on Si, backed by two N and one O, at H150, 1.9 Å into the amorphous Si₄O₅N₂ from interface 1, Si(001) under Si₄O₅N₂", "HSE06": 0.63, "HISS": 0.62, "LC-ωPBE": 0.64, "r²SCAN": 0.62, "r²SCAN+rVV10": 0.61, "RPBE": 0.77}], "agreement": {"margin": 0.05, "all methods": {"on_each_member's_sign": {"agree": 4, "disagree": 0}, "on_each_pair's_order": {"agree": 5, "disagree": 0, "too_close_to_tell": 1}}, "HISS against HSE06": {"on_each_member's_sign": {"agree": 4, "disagree": 0}, "on_each_pair's_order": {"agree": 6, "disagree": 0}, "mean_difference": 0.0675, "mean_absolute_difference_as_percent_of_the_mean_size": 11.3, "mean_absolute_difference_in_changes_between_members_as_percent_of_their_mean_size": 24.9}, "LC-ωPBE against HSE06": {"on_each_member's_sign": {"agree": 4, "disagree": 0}, "on_each_pair's_order": {"agree": 6, "disagree": 0}, "mean_difference": 0.125, "mean_absolute_difference_as_percent_of_the_mean_size": 19.5, "mean_absolute_difference_in_changes_between_members_as_percent_of_their_mean_size": 43.7}, "r²SCAN against HSE06": {"on_each_member's_sign": {"agree": 4, "disagree": 0}, "on_each_pair's_order": {"agree": 6, "disagree": 0}, "mean_difference": -0.0275, "mean_absolute_difference_as_percent_of_the_mean_size": 4.3, "mean_absolute_difference_in_changes_between_members_as_percent_of_their_mean_size": 9.2}, "r²SCAN+rVV10 against HSE06": {"on_each_member's_sign": {"agree": 4, "disagree": 0}, "on_each_pair's_order": {"agree": 6, "disagree": 0}, "mean_difference": -0.03, "mean_absolute_difference_as_percent_of_the_mean_size": 4.7, "mean_absolute_difference_in_changes_between_members_as_percent_of_their_mean_size": 9.6}, "RPBE against HSE06": {"on_each_member's_sign": {"agree": 4, "disagree": 0}, "on_each_pair's_order": {"agree": 5, "disagree": 0, "too_close_to_tell": 1}, "mean_difference": 0.01, "mean_absolute_difference_as_percent_of_the_mean_size": 17.1, "mean_absolute_difference_in_changes_between_members_as_percent_of_their_mean_size": 41.0}}}, {"quantity": "the reaction energy, in eV", "methods_and_checks": ["Plane-wave PAW DFT, with waves that fade out about a cutoff of 510 eV and end at 561, the one k-point (¼, ¼, ¼) and 0.01 eV of Gaussian smearing. A learned potential proposed each route, and r²SCAN and HSE06 each relaxed its ends and its elastic band, unless a member's note says otherwise. The other hybrids are single points on HSE06's path, and the other functionals on r²SCAN's. Each member has its own lowest route, so the partner atoms can differ, as well as what the series changes. A route has a start and an end. Each is this route's own local minimum, with the reactants or the products side by side, and their lowest form can lie well under it. A site alone was relaxed once from the clean stack's structure, with no search for lower forms. Against 10 measured activation energies of H₂'s reaction with dangling bonds and of the H's loss, with zero-point terms, HSE06 was 0.35 eV off on average (16% of their size). That missed our marks, but beat predicting no change between like cases. The others' mean misses were: HISS 0.36 eV (17%), r²SCAN 0.39 eV (18%). At the Si and Ge of a channel, its barriers counted from H₂ in the gas were on average 0.33 eV too low (21%), and its energies to free an H atom 0.48 eV too high (18%). Some of the measured barriers count from H₂ dissolved in the oxide, which could move that first error by 0.1 eV (6%) either way. Those are all in Si, SiGe, SiC or SiO₂, and no other material's, passivant's or step's energy was checked."], "members": [{"member": "a dangling bond on Si, backed by three Si (a centre of the Pb family), at H119, 0.9 Å into the Si from interface 1, Si(001) under Si₄O₅N₂", "note": "In HSE06 and r²SCAN the H that is given off ends bonded to Si100, and not as a free atom. In r²SCAN another route's start, with the reactants placed otherwise, lies 0.23 eV under this one's, so the barrier from there is that much higher.", "HSE06": -0.12, "HISS": -0.07, "LC-ωPBE": -0.04, "r²SCAN": -0.16, "r²SCAN+rVV10": -0.14, "RPBE": -0.15}, {"member": "a dangling bond on Si, backed by three Si (a model of the Pb1 centre), at H122, 1.0 Å into the Si from interface 2, Si(001) under Si₄O₅N₂", "note": "In HSE06 and r²SCAN the H that is given off ends bonded to Si4 and Si10, and not as a free atom.", "HSE06": 0.42, "HISS": 0.49, "LC-ωPBE": 0.53, "r²SCAN": 0.44, "r²SCAN+rVV10": 0.46, "RPBE": 0.4}, {"member": "a dangling bond on Si, backed by two N and one O, at H148, 4.1 Å into the amorphous Si₄O₅N₂ from interface 1, Si(001) under Si₄O₅N₂", "note": "In r²SCAN another route's start, with the reactants placed otherwise, lies 0.92 eV under this one's, so the barrier from there is that much higher.", "HSE06": 0.56, "HISS": 0.48, "LC-ωPBE": 0.47, "r²SCAN": 0.59, "r²SCAN+rVV10": 0.58, "RPBE": 0.77}, {"member": "a dangling bond on Si, backed by two N and one O, at H150, 1.9 Å into the amorphous Si₄O₅N₂ from interface 1, Si(001) under Si₄O₅N₂", "HSE06": 0.46, "HISS": 0.37, "LC-ωPBE": 0.36, "r²SCAN": 0.52, "r²SCAN+rVV10": 0.51, "RPBE": 0.7}], "agreement": {"margin": 0.05, "all methods": {"on_each_member's_sign": {"agree": 3, "disagree": 0, "too_close_to_tell": 1}, "on_each_pair's_order": {"agree": 4, "disagree": 2}}, "HISS against HSE06": {"on_each_member's_sign": {"agree": 4, "disagree": 0}, "on_each_pair's_order": {"agree": 4, "disagree": 0, "too_close_to_tell": 2}, "mean_difference": -0.0125, "mean_absolute_difference_as_percent_of_the_mean_size": 18.6, "mean_absolute_difference_in_changes_between_members_as_percent_of_their_mean_size": 29.3}, "LC-ωPBE against HSE06": {"on_each_member's_sign": {"agree": 3, "disagree": 0, "too_close_to_tell": 1}, "on_each_pair's_order": {"agree": 4, "disagree": 1, "too_close_to_tell": 1}, "mean_difference": 0.0, "mean_absolute_difference_as_percent_of_the_mean_size": 24.4, "mean_absolute_difference_in_changes_between_members_as_percent_of_their_mean_size": 38.5}, "r²SCAN against HSE06": {"on_each_member's_sign": {"agree": 4, "disagree": 0}, "on_each_pair's_order": {"agree": 5, "disagree": 0, "too_close_to_tell": 1}, "mean_difference": 0.0175, "mean_absolute_difference_as_percent_of_the_mean_size": 9.6, "mean_absolute_difference_in_changes_between_members_as_percent_of_their_mean_size": 14.9}, "r²SCAN+rVV10 against HSE06": {"on_each_member's_sign": {"agree": 4, "disagree": 0}, "on_each_pair's_order": {"agree": 5, "disagree": 0, "too_close_to_tell": 1}, "mean_difference": 0.0225, "mean_absolute_difference_as_percent_of_the_mean_size": 8.3, "mean_absolute_difference_in_changes_between_members_as_percent_of_their_mean_size": 11.1}, "RPBE against HSE06": {"on_each_member's_sign": {"agree": 4, "disagree": 0}, "on_each_pair's_order": {"agree": 5, "disagree": 0, "too_close_to_tell": 1}, "mean_difference": 0.1, "mean_absolute_difference_as_percent_of_the_mean_size": 32.1, "mean_absolute_difference_in_changes_between_members_as_percent_of_their_mean_size": 50.0}}}]}